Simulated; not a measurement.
{"title": "H* + H* → H₂(g), at two neighbouring top atoms (Al–H and Al–H) on H-covered AlN(0001)", "sort": "recombinative desorption", "process": "epitaxy on AlN from the vapour, or its doping, pretreatment or contamination", "equation": "H* + H* → H₂(g)", "surface": "H-covered AlN(0001): the face that ends in Al. Three top atoms in four bear H. The site is two neighbouring top atoms (Al and Al), which each bear H. In the equation, * marks a group on the surface.", "series": [{"series": "recombinative desorption, as the crystal changes (reaction: H* + H* → H₂(g); face: (0001); cover of the other sites: H; site: two neighbouring top atoms)", "what_changes": "the crystal", "here": "AlN, at two neighbouring top atoms (Al–H and Al–H), with one top atom in four uncovered"}, {"series": "recombinative desorption, as the reaction changes (crystal: AlN; face: (0001); cover of the other sites: H; site: two neighbouring top atoms)", "what_changes": "the reaction", "here": "H* + H* → H₂(g), at two neighbouring top atoms (Al–H and Al–H), with one top atom in four uncovered"}, {"series": "recombinative desorption, as the face changes (reaction: H* + H* → H₂(g); crystal: AlN; cover of the other sites: H)", "what_changes": "the face", "here": "(0001), at two neighbouring top atoms (Al–H and Al–H), with one top atom in four uncovered"}], "method": {"slab": "The slab has 8 atomic layers, and was built at the bulk's r²SCAN+rVV10 lattice constants. Its lowest two layers are held, as is the underside's ending of H on three dangling bonds in four and BF₃ on the fourth. The top's reconstruction and cover were chosen, and weren't tested against others. For this record DFT relaxed all but the 45 held atoms of the slab's 126 (Al₄₈B₃N₄₈H₁₈F₉), in a periodic cell of 10.75 by 10.75 Å at 120° (1.00 nm²) that is 25 Å high. Any DFT that went into making the slab beforehand, as for its lattice constants, was done in our DFT code, another plane-wave PAW code.", "dft": "Plane-wave PAW DFT in VASP 6.6.1, with a cutoff of 500 eV, a 2×2 mesh of k-points shifted from Γ by 0.5 and 0.5 of a step, Gaussian smearing of 0.02 eV and a dipole correction. Each gas is one molecule in a box, at the same cutoff. The PAW datasets are VASP's Al, B_GW, F_GW_new, H_GW and N_GW_new, whose projectors are applied in real space on slabs. Structures were converged on r²SCAN+rVV10's own forces, to 0.03 eV/Å unless a doubt says otherwise, by our optimiser, in which a learned potential only chooses the next point. Each energy is then a single point from a fresh start, with its total moment held at a whole number. Where a closed shell on a slab had orbitals that polarise easily, or a narrow gap, a start with opposed moments was tried too, and a triplet if that won, if the gap was narrow or, in r²SCAN+rVV10, if one atom had filled and empty levels close together. A molecule with a small gap was tried at other total moments. Other methods began from r²SCAN+rVV10's moments, and on a slab kept an open shell's total. The lowest state is given, and that search can miss a lower one. The values in HSE06-D3(BJ), rev-vdW-DF2 and RPBE are such single points on r²SCAN+rVV10's structures, and not those methods' own minima or saddles. RPBE has no dispersion term, so can put a state that dispersion binds, as it does a large adsorbed molecule, far too high. Short launches in RPBE start each run, seed its spins, and print the charges of r²SCAN+rVV10's orbitals, which they then hold still. Their energies and forces, of which VASP can warn, aren't used.", "search": "Paths were searched with the potential PET-MAD (PET-MAD-S 1.6, learned from r²SCAN without spin), with D3(BJ) added. From 1 choice of reacting atoms it relaxed 95 poses with the bonds half made, tried to climb from 1 of them to saddles, and drove the bonds from 10 other starts, and found 11 paths, repeats included. One of the lowest paths was then tried in DFT. Each saddle has a negative curvature in DFT, and was followed down on both sides. A lower path, or another reaction altogether, may exist.", "zero_point_terms": "They are harmonic, from the vibrations of 9 atoms at and around the reacting bonds, with all the others held. Each is for r²SCAN+rVV10's own states, and needn't suit a method whose value is between others. DFT's are from central differences of 0.03 Å, which soften the turning of an X–H, so that a free H₂'s or HF's reads up to about 200i cm⁻¹. "}, "known_errors": ["This sort of step missed our check against measurements. Against 6 measured barriers to the desorption of H₂ from Si, Ge and diamond, and of HCl and HBr from Ge, with zero-point terms added and the lowest of our mechanisms for each, r²SCAN+rVV10 was off by 0.33 eV on average (15% of their mean size), and too high in 4. On the same structures the error was 0.34 eV (15%) in HSE06-D3(BJ), 0.43 eV (19%) in rev-vdW-DF2, 0.49 eV (21%) in RPBE. Of 8 differences over 0.3 eV between those cases, r²SCAN+rVV10 had the right sign in 8, and was off by 0.63 eV (39%) on average. Most of the references rest on desorption peaks with an assumed prefactor, and are uncertain by about 15%. The largest misses, on diamond, are each for one mechanism. These checks, and any counts of repeated searches, are from calculations in our DFT code, another code. On our DFT code's structures for 81 cases, VASP's barriers and energies differed from that code's by a mean 0.016 eV in r²SCAN+rVV10 (1.4% of their mean size), by 0.009 eV or less in HSE06-D3(BJ) and RPBE (under 1%), and by 0.031 eV in rev-vdW-DF2 (3%). In the 38 quickest of 64 cases that were repeated whole, r²SCAN+rVV10's values differed by a median 0.013 eV (1%). But three of those searches ended with another path or site, and had values up to fourfold, or 1.5 eV, apart.", "In 94 random steps of this kind, a second search with two to four times the tries found a path more than 0.1 eV lower, or one with no barrier, in 6, where barriers averaged 1.0 eV. Six slower ones hadn't ended, and neither search can find a mechanism that wasn't among its routes.", "In our DFT code, a finer k-mesh moved barriers and reaction energies by under 0.01 eV on average (under 1%), and by 0.17 eV at most.", "Energies are electronic ones, extrapolated to no smearing, with no zero-point, thermal or entropy terms and no spin–orbit coupling. They hold for this slab and coverage, and the slab's size wasn't varied for this case."], "doubts": ["Some of these results are doubtful; see the notes after them."], "reacting_bonds": {"site_and_mechanism": "the two groups join and leave", "bonds_to_form": ["H125–H126"], "bonds_to_break": ["Al6–H125", "Al3–H126"]}, "outcome": "Two saddles were found on the path. The path's largest rise is from the surface before the step to the products apart.", "values": [{"quantity": "barrier", "definition": "The energy of saddle 2 less that of the surface before the step. It's the path's largest rise from a minimum to a later saddle.", "eV": {"r²SCAN+rVV10": 2.25, "HSE06-D3(BJ)": 2.4, "rev-vdW-DF2": 2.16, "RPBE": 2.14}, "agreement": "The slab's 3 methods with dispersion span 0.24 eV, or 11% of r²SCAN+rVV10's value.", "zero_point_term_to_add_eV": {"r²SCAN+rVV10": -0.04}}, {"quantity": "reverse barrier", "definition": "The energy of saddle 1 less that of intermediate 1. It's the largest such rise on the way back from the path's end.", "eV": {"r²SCAN+rVV10": 0.33, "HSE06-D3(BJ)": 0.35, "rev-vdW-DF2": 0.3, "RPBE": 0.29}, "agreement": "The slab's 3 methods with dispersion span 0.05 eV, or 15% of r²SCAN+rVV10's value.", "zero_point_term_to_add_eV": {"r²SCAN+rVV10": -0.04}}, {"quantity": "largest rise", "definition": "Each method's own largest rise from one state to a later one, between the reactants and the products, among the states that it calculated. In r²SCAN+rVV10 it's from the surface before the step to the products apart.", "eV": {"r²SCAN+rVV10": 2.64, "HSE06-D3(BJ)": 2.83, "rev-vdW-DF2": 2.44, "RPBE": 2.21}, "agreement": "The slab's 3 methods with dispersion span 0.39 eV, or 15% of r²SCAN+rVV10's value.", "zero_point_term_to_add_eV": {"r²SCAN+rVV10": -0.15}}, {"quantity": "reaction energy", "definition": "The energy of the products apart less that of the surface before the step. It's negative where the step releases energy. The surface after is the lowest of 2 relaxed forms.", "eV": {"r²SCAN+rVV10": 2.64, "HSE06-D3(BJ)": 2.83, "rev-vdW-DF2": 2.44, "RPBE": 2.21}, "agreement": "The slab's 3 methods with dispersion agree on the sign, and span 0.39 eV, or 15% of r²SCAN+rVV10's value. RPBE, without dispersion, has the same sign as r²SCAN+rVV10.", "zero_point_term_to_add_eV": {"r²SCAN+rVV10": -0.15}}, {"quantity": "reaction energy before anything leaves", "definition": "The energy of the path's end less that of the surface before the step.", "eV": {"r²SCAN+rVV10": 2.22, "HSE06-D3(BJ)": 2.36, "rev-vdW-DF2": 2.19, "RPBE": 2.13}, "agreement": "The slab's 3 methods with dispersion agree on the sign, and span 0.17 eV, or 8% of r²SCAN+rVV10's value. RPBE, without dispersion, has the same sign as r²SCAN+rVV10.", "zero_point_term_to_add_eV": {"r²SCAN+rVV10": -0.03}}, {"quantity": "desorption energy of what leaves", "definition": "The energy of the products apart less that of the path's end. It includes the surface's relaxation afterwards, and no barrier to it was searched for.", "eV": {"r²SCAN+rVV10": 0.42, "HSE06-D3(BJ)": 0.46, "rev-vdW-DF2": 0.26, "RPBE": 0.07}, "agreement": "The slab's 3 methods with dispersion agree on the sign, and span 0.20 eV, or 48% of r²SCAN+rVV10's value. RPBE, without dispersion, has the same sign as r²SCAN+rVV10.", "zero_point_term_to_add_eV": {"r²SCAN+rVV10": -0.13}}], "rate_constants": {"about": "log₁₀ of rates in s⁻¹ over one saddle at one site, by harmonic transition-state theory. Each takes its method's energies, and r²SCAN+rVV10's quantum vibrations of the atoms that the zero-point terms cover, with those under 50 cm⁻¹ raised to that. The spread is that of the methods with dispersion. It isn't the whole error, since tunnelling, other paths, anharmonic motion and the other atoms' entropy are left out. None is given where a barrier is too low for the theory, or from a molecule that the method binds by under 3kT. They haven't been checked against measurements, and aren't rates of growth or etching.", "tables": [{"of": "From the surface before the step over saddle 2. The products lie above this saddle, so the whole step can be far slower.", "rates": [{"celsius": 1100, "log10_per_second": {"r²SCAN+rVV10": 5.3, "HSE06-D3(BJ)": 4.7, "rev-vdW-DF2": 5.6, "RPBE": 5.7}, "spread_in_decades": 0.9}, {"celsius": 1350, "log10_per_second": {"r²SCAN+rVV10": 6.6, "HSE06-D3(BJ)": 6.1, "rev-vdW-DF2": 6.8, "RPBE": 6.9}, "spread_in_decades": 0.7}, {"celsius": 1600, "log10_per_second": {"r²SCAN+rVV10": 7.5, "HSE06-D3(BJ)": 7.1, "rev-vdW-DF2": 7.7, "RPBE": 7.8}, "spread_in_decades": 0.6}]}, {"of": "Backwards from intermediate 1 over saddle 1. The molecule can desorb instead, so this doesn't rank gases by how readily they react.", "rates": [{"celsius": 1100, "log10_per_second": {"r²SCAN+rVV10": 11.9, "HSE06-D3(BJ)": 11.8, "rev-vdW-DF2": 12.0, "RPBE": 12.0}, "spread_in_decades": 0.2}, {"celsius": 1350, "log10_per_second": {"r²SCAN+rVV10": 12.0, "HSE06-D3(BJ)": 12.0, "rev-vdW-DF2": 12.1, "RPBE": 12.1}, "spread_in_decades": 0.1}, {"celsius": 1600, "log10_per_second": {"r²SCAN+rVV10": 12.2, "HSE06-D3(BJ)": 12.1, "rev-vdW-DF2": 12.2, "RPBE": 12.3}, "spread_in_decades": 0.1}]}]}, "notes": ["Where two minima follow each other on the path, the saddle between them wasn't located. They can differ in conformation or in bonding.", "HSE06-D3(BJ)'s exact exchange is on VASP's coarser grid (PRECFOCK = Fast). "], "states": {"about": "All of these are r²SCAN+rVV10's, unless a key names another method. An atom's number is its place in the cell, and a bonded neighbour is any atom within about 1.3 times the sum of the covalent radii, which at a saddle can be a mere contact. Energies count from the surface before the step, with any arriving gas far away. An imaginary wavenumber is from DFT's curvature along a direction that the optimiser's model gave, so its size is roughly a lower limit. Stiff vibrations are the harmonic ones above 1300 cm⁻¹, of the atoms around the reacting bonds alone. An atom's moment is that within its Voronoi cell. A slab's gap and edges are those of the whole thin slab at its k-points, surface states and underside included, so they aren't the material's own. Those points omit Γ, so they can overstate even the slab's gap, and serve only to compare states. Where a molecule has no bound empty level, its LUMO is a state of its box. The dipole is the whole cell's, and is positive where its positive end is on top. Bader's charges are from VASP's smooth valence density, in basins that critic2 found, and in tests lay up to 0.23 e from those of our DFT code (about 6% of Si's, and 10% of H's). ", "in_order": [{"state": "the surface before the step", "is": "a minimum", "energy_eV": 0.0, "lengths_Å": {"H125–H126": 3.1, "Al6–H125": 1.58, "Al3–H126": 1.58}, "stiff_vibrations_per_cm": [1949, 1957], "bonded_neighbours_Å": {"Al3": "H126 1.58, N17 1.91, N15 1.93, N13 1.93", "Al6": "H125 1.58, N17 1.91, N16 1.93, N20 1.93", "H125": "Al6 1.58", "H126": "Al3 1.58"}, "bader_charges_e": {"Al3": 2.35, "Al6": 2.35, "H125": -0.71, "H126": -0.71}, "gap_eV": {"r²SCAN+rVV10": 4.03, "HSE06-D3(BJ)": 4.84}, "band_edges_from_the_vacuum_eV": {"r²SCAN+rVV10": {"highest_filled": -8.14, "lowest_empty": -4.12}, "HSE06-D3(BJ)": {"highest_filled": -8.65, "lowest_empty": -3.81}}, "dipole_e_Å": -0.38}, {"state": "the path's start", "is": "a minimum", "energy_eV": 0.0, "lengths_Å": {"H125–H126": 3.09, "Al6–H125": 1.58, "Al3–H126": 1.58}}, {"state": "saddle 1", "is": "a saddle", "energy_eV": 0.48, "lengths_Å": {"H125–H126": 2.6, "Al6–H125": 2.22, "Al3–H126": 1.58}, "angles_deg": {"Al6–H125–H126": 98, "Al3–H126–H125": 73}, "imaginary_wavenumber_per_cm": 251, "stiff_vibrations_per_cm": [1446, 1947], "bonded_neighbours_Å": {"Al3": "H126 1.58, N13 1.91, N17 1.93, N15 1.93", "Al6": "N16 1.83, N17 1.84, N20 1.90", "H125": "Al1 1.73", "H126": "Al3 1.58"}, "bader_charges_e": {"Al3": 2.35, "Al6": 2.37, "H125": -0.74, "H126": -0.72}, "gap_eV": {"r²SCAN+rVV10": 3.8, "HSE06-D3(BJ)": 4.57}, "dipole_e_Å": -0.22, "other_bonds_since_the_reactants": "Al1–H125 formed"}, {"state": "intermediate 1", "is": "a minimum", "energy_eV": 0.16, "lengths_Å": {"H125–H126": 3.13, "Al6–H125": 3.6, "Al3–H126": 1.58}, "stiff_vibrations_per_cm": [1918, 1951], "bonded_neighbours_Å": {"Al3": "H126 1.58, N13 1.90, N15 1.93, N17 1.94", "Al6": "N16 1.81, N17 1.82, N20 1.84", "H125": "Al1 1.58", "H126": "Al3 1.58"}, "bader_charges_e": {"Al3": 2.35, "Al6": 2.37, "H125": -0.71, "H126": -0.71}, "gap_eV": {"r²SCAN+rVV10": 3.87, "HSE06-D3(BJ)": 4.69}, "dipole_e_Å": -0.37, "other_bonds_since_the_reactants": "Al1–H125 formed"}, {"state": "intermediate 2", "is": "a minimum", "energy_eV": 0.6, "lengths_Å": {"H125–H126": 2.53, "Al6–H125": 3.57, "Al3–H126": 1.87}, "other_bonds_since_the_reactants": "Al1–H125 and Al6–H126 formed"}, {"state": "saddle 2", "is": "a saddle", "energy_eV": 2.25, "lengths_Å": {"H125–H126": 0.85, "Al6–H125": 3.33, "Al3–H126": 2.68}, "angles_deg": {"Al6–H125–H126": 36, "Al3–H126–H125": 133}, "imaginary_wavenumber_per_cm": 223, "stiff_vibrations_per_cm": [2644], "bonded_neighbours_Å": {"Al3": "N17 1.89, N13 1.91, N15 1.96", "Al6": "N17 1.89, N16 1.91, N20 1.96", "H125": "H126 0.85, Al1 1.81", "H126": "H125 0.85, Al1 1.96"}, "bader_charges_e": {"Al3": 1.84, "Al6": 1.84, "H125": -0.27, "H126": 0.0}, "moments_muB": {"cell": 0.0, "Al3": -0.38, "Al6": 0.38}, "gap_eV": {"r²SCAN+rVV10": 1.64, "HSE06-D3(BJ)": 1.99}, "dipole_e_Å": -0.12, "other_bonds_since_the_reactants": "Al1–H125 and Al1–H126 formed"}, {"state": "the path's end", "is": "a minimum", "energy_eV": 2.22, "lengths_Å": {"H125–H126": 0.78, "Al6–H125": 3.8, "Al3–H126": 3.2}, "stiff_vibrations_per_cm": [3745], "bonded_neighbours_Å": {"Al3": "N17 1.90, N13 1.92, N15 1.96", "Al6": "N17 1.90, N16 1.92, N20 1.96", "H125": "H126 0.78, Al1 2.00", "H126": "H125 0.78, Al1 1.98"}, "bader_charges_e": {"Al3": 1.76, "Al6": 1.76, "H125": -0.03, "H126": -0.03}, "moments_muB": {"cell": 0.0, "Al3": -0.51, "Al6": 0.51}, "gap_eV": {"r²SCAN+rVV10": 1.63, "HSE06-D3(BJ)": 2.05}, "dipole_e_Å": -0.12, "other_bonds_since_the_reactants": "Al1–H125 and Al1–H126 formed"}, {"state": "the surface after the step", "is": "a minimum", "bonded_neighbours_Å": {"Al3": "N17 1.90, N13 1.91, N15 1.97", "Al6": "N17 1.90, N16 1.91, N20 1.97"}, "bader_charges_e": {"Al3": 1.83, "Al6": 1.83}, "moments_muB": {"cell": 0.0, "Al3": -0.42, "Al6": 0.42}, "gap_eV": {"r²SCAN+rVV10": 1.36, "HSE06-D3(BJ)": 1.77}, "band_edges_from_the_vacuum_eV": {"r²SCAN+rVV10": {"highest_filled": -5.6, "lowest_empty": -4.24}, "HSE06-D3(BJ)": {"highest_filled": -5.73, "lowest_empty": -3.96}}, "dipole_e_Å": -0.21}, {"state": "the leaving gas", "is": "a molecule of H₂", "lengths_Å": {"H125–H126": 0.74}, "stiff_vibrations_per_cm": [4378], "bonded_neighbours_Å": {"H125": "H126 0.74", "H126": "H125 0.74"}, "bader_charges_e": {"H125": 0.02, "H126": -0.02}, "homo_lumo_gap_eV": {"r²SCAN+rVV10": 10.86, "HSE06-D3(BJ)": 11.46}}]}, "structures": {"about": "Positions in Å of the reacting groups and the atoms that hold them, with the vacuum along +z. The slab is periodic in its plane, so two bonded atoms may be printed a cell apart. The minima and saddles are r²SCAN+rVV10's.", "the path's start": "Al1 3.58 0.00 15.74; Al3 0.91 1.57 16.17; Al6 3.56 3.10 16.17; N13 1.78 0.00 15.46; N15 -0.89 1.54 15.46; N16 4.49 1.56 15.46; N17 1.79 3.10 15.46; N20 4.49 4.65 15.46; H125 3.58 3.10 17.75; H126 0.90 1.55 17.75", "saddle 1": "Al1 3.54 0.15 16.06; Al3 0.88 1.54 16.19; Al6 3.56 2.96 15.93; N13 1.76 0.00 15.45; N15 -0.90 1.54 15.44; N16 4.57 1.56 15.31; N17 1.79 3.08 15.46; N20 4.44 4.59 15.53; H125 3.22 1.28 17.33; H126 0.68 1.66 17.75", "saddle 2": "Al1 3.58 0.01 15.96; Al3 1.01 1.58 16.13; Al6 3.50 3.01 16.13; N13 1.80 -0.01 15.43; N15 -0.84 1.55 15.51; N16 4.49 1.54 15.43; N17 1.76 3.15 15.39; N20 4.45 4.60 15.51; H125 3.51 0.11 17.77; H126 3.09 0.85 17.66", "the path's end": "Al1 3.57 0.01 15.91; Al3 0.99 1.58 16.17; Al6 3.51 3.04 16.17; N13 1.79 -0.01 15.44; N15 -0.85 1.54 15.50; N16 4.49 1.55 15.44; N17 1.77 3.14 15.41; N20 4.46 4.62 15.50; H125 3.79 -0.35 17.86; H126 3.39 0.32 17.85"}, "notes_on_the_results": {"doubts": ["Intermediate 2 lies 0.44 eV above intermediate 1. No path up to it was converged, so a higher saddle may lie there."]}, "run_times": ["relaxations with the learned potential PET-MAD and D3(BJ) (126 atoms): 49 s on 8 vCPUs (AMD EPYC).", "search for the step's paths with the learned potential PET-MAD and D3(BJ) (126 atoms): 747 s on 16 vCPUs (AMD EPYC).", "r²SCAN+rVV10 relaxation in VASP, with the learned potential PET-MAD choosing the steps, 3 runs (124 to 126 atoms): 446 to 3,036 s each on 32 vCPUs (AMD EPYC, Intel Xeon).", "r²SCAN+rVV10 single point in VASP, after a rough start in RPBE, 10 runs (124 to 126 atoms): 361 to 2,469 s each on 32 vCPUs (AMD EPYC, Intel Xeon).", "r²SCAN+rVV10 search for saddles and their ends in VASP, with the learned potential PET-MAD choosing the steps (126 atoms): 50,716 s on 32 vCPUs (AMD EPYC).", "r²SCAN+rVV10 relaxation of a molecule in VASP, with the learned potential PET-MAD choosing the steps (2 atoms): 51 s on 8 vCPUs (AMD EPYC).", "r²SCAN+rVV10 single point of a molecule in VASP, after a rough start in RPBE (2 atoms): 87 s on 8 vCPUs (AMD EPYC).", "rev-vdW-DF2 single point of a molecule in VASP, after a rough start in RPBE (2 atoms): 34 s on 8 vCPUs (AMD EPYC).", "RPBE single point of a molecule in VASP, after a rough start in RPBE (2 atoms): 18 s on 8 vCPUs (AMD EPYC).", "HSE06-D3(BJ) single point of a molecule in VASP, after a rough start in RPBE (2 atoms): 22 s on 8 vCPUs (AMD EPYC).", "rev-vdW-DF2 single point in VASP, after a rough start in RPBE, 3 runs (126 atoms): 257 to 387 s each on 16 vCPUs (AMD EPYC).", "RPBE single point in VASP, after a rough start in RPBE, 3 runs (126 atoms): 219 to 327 s each on 16 vCPUs (AMD EPYC, Intel Xeon).", "HSE06-D3(BJ) single point in VASP, after a rough start in RPBE, 6 runs (124 to 126 atoms): 1,690 to 3,515 s each on 32 vCPUs (AMD EPYC, Intel Xeon).", "rev-vdW-DF2 single point in VASP, after a rough start in RPBE, 3 runs (124 to 126 atoms): 311 to 416 s each on 32 vCPUs (AMD EPYC).", "RPBE single point in VASP, after a rough start in RPBE, 3 runs (124 to 126 atoms): 247 to 418 s each on 32 vCPUs (AMD EPYC).", "r²SCAN+rVV10 force constants by finite differences in VASP, 6 runs (124 to 126 atoms): 4,927 to 7,750 s each on 32 vCPUs (AMD EPYC).", "r²SCAN+rVV10 force constants by finite differences in VASP (2 atoms): 194 s on 8 vCPUs (Intel Xeon)."]}